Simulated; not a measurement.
{"formula": "Sc6Sn2BiTe3", "space_group": "C2/m", "property": "Bader charges", "method": {"name": "r²SCAN+rVV10, with Bader's analysis of the density", "program": "our DFT code", "known_error": "In our tests on over 100 crystals, our DFT code's and VASP's mean charges of an element differed by 0.01 e in the median, and by about 0.3 e at most, in perchlorates, where our DFT code's match a calculation with all the electrons."}, "notes": ["A Bader charge is not an oxidation state: in a salt it's usually smaller, and in an alloy it also counts how the atoms share the space.", "Our own script averages the atoms' charges, and gives any maximum of the density on a bond between two like atoms of a non-metal or metalloid to those atoms.", "Electrons between the atoms, as in an electride, count as an atom's unless the density has a maximum there.", "The values leave out spin–orbit coupling."], "values": {"mean_charges_e": {"Sc": 1.54, "Sn": -1.78, "Bi": -1.56, "Te": -1.38}, "mean_basin_volumes_Å3": {"Sc": 12.6, "Sn": 38.3, "Bi": 39.3, "Te": 38.8}}, "structure": {"cell": {"a": 18.202, "b": 4.161, "c": 8.354, "beta": 103.47}, "sites": [["Sc", "4i", 0.1673, 0, 0.0957], ["Sc", "4i", 0.1698, 0, 0.5767], ["Sc", "4i", 0.4945, 0, 0.7491], ["Sn", "4i", 0.3328, 0, 0.6655], ["Bi", "2a", 0, 0, 0], ["Te", "2c", 0, 0, 0.5], ["Te", "4i", 0.3352, 0, 0.1659]], "relaxed_in": "r²SCAN+rVV10", "starting_structure": "a calculated one from the Alexandria database"}, "ground_state": {"method": "r²SCAN+rVV10", "program": "our DFT code", "energy_above_hull_meV_per_atom": 27, "magnetic_order": "none"}, "run_times": {"this_property": ["Our DFT code, r²SCAN+rVV10 single point with Bader charges (12 atoms, 288 k-points): 27 s on 16 vCPUs (AMD EPYC)."]}}